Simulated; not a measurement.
{"formula": "Rh7Zn", "space_group": "Fm-3m", "property": "Bader charges", "method": {"name": "r²SCAN, with Bader's analysis of the density", "program": "our DFT code", "known_error": "In our tests on over 100 crystals, our DFT code's and VASP's mean charges of an element differed by 0.01 e in the median, and by about 0.3 e at most, in perchlorates, where our DFT code's match a calculation with all the electrons."}, "notes": ["Sites are numbered by element in the order of the structure's list, and are given only where an element's atoms differ by 0.05 e or more.", "A Bader charge is not an oxidation state: in a salt it's usually smaller, and in an alloy it also counts how the atoms share the space.", "Our own script averages the atoms' charges, and gives any maximum of the density on a bond between two like atoms of a non-metal or metalloid to those atoms.", "Electrons between the atoms, as in an electride, count as an atom's unless the density has a maximum there."], "structure": {"cell": {"a": 7.59}, "sites": [["Rh", "4a", 0, 0, 0], ["Rh", "24d", 0, 0.25, 0.25], ["Zn", "4b", 0.5, 0.5, 0.5]], "relaxed_in": "r²SCAN", "starting_structure": "a calculated one from the Alexandria database"}, "values": {"mean_charges_e": {"Rh": -0.09, "Zn": 0.61}, "charges_of_unlike_sites_e": {"Rh1": -0.04, "Rh2": -0.09}, "mean_basin_volumes_Å3": {"Rh": 14.2, "Zn": 10.0}}, "ground_state": {"method": "r²SCAN", "program": "our DFT code", "energy_above_hull_meV_per_atom": 15, "magnetic_order": "none"}, "run_times": {"this_property": ["Our DFT code, r²SCAN single point with Bader charges (8 atoms, 9×9×9 k-mesh): 11 s on 4 vCPUs (AMD EPYC)."]}}